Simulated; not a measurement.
{"formula": "FeGeO3", "space_group": "C2/c", "property": "electronic permittivity and Born charges", "method": {"name": "HSE06 perturbation theory, with the ions held, on the structure from r²SCAN+U (U = 2.5 eV on Fe), in its magnetic order", "program": "dft", "known_error": "In our tests of HSE06 on 15 magnetic insulators, beside four in which it gave no value or didn't finish, the electronic permittivity was typically 6% from the measured one, and no crystal's mean error was much over 10%, except in two compounds of Eu, whose values were 20 and 51% too high."}, "notes": ["The indices and the reflectance, at normal incidence, hold well below the gap and above the vibrations, and the polarisability is by Clausius and Mossotti's relation. A single permittivity is a mean over directions, and the single index and the reflectance follow from the mean electronic permittivity. The principal indices are listed lowest first, and the birefringence is their spread.", "Tensors have x along a and y in the plane of a and b, and a Born tensor is that of the atom at its site's listed position, with a row for each direction of the field. An element's sites are numbered in the structure's order.", "The structure's stability wasn't tested in HSE06.", "The remaining notes are on the crystal's structure and ground state.", "In our tests on oxides, the gap in r²SCAN with a U missed measured ones by 0.5 eV on average, and was about as often too wide as too narrow.", "r²SCAN+U can choose the wrong magnetic order, or give one to a crystal that really has none."], "caution": "Some of these results are doubtful; see the notes after them.", "values": {"electronic_permittivity": 3.65, "refractive_index": 1.91, "principal_refractive_indices": [1.892, 1.892, 1.945], "birefringence": 0.053, "reflectance_below_the_gap": 0.098, "electronic_polarisability_Å3_per_formula_unit": 6.42, "electronic_permittivity_tensor": [[3.61, 0, 0.07], [0, 3.58, 0], [0.07, 0, 3.75]], "born_charges_e": [{"site": "Fe1", "mean": 2.35, "tensor": [[2.23, 0, -0.05], [0, 2.64, 0], [0.03, 0, 2.16]]}, {"site": "Fe2", "mean": 2.41, "tensor": [[2.27, 0, 0.1], [0, 2.15, 0], [0.15, 0, 2.82]]}, {"site": "Ge", "mean": 3.37, "tensor": [[3.38, 0.3, 0.12], [-0.17, 3.16, 0.16], [0.08, -0.09, 3.57]]}, {"site": "O1", "mean": -1.87, "tensor": [[-1.68, -0.5, -0.3], [-0.45, -1.94, -0.26], [-0.28, -0.11, -1.99]]}, {"site": "O2", "mean": -1.93, "tensor": [[-2.32, -0.06, -0.21], [0.09, -1.75, 0.04], [-0.21, 0.03, -1.71]]}, {"site": "O3", "mean": -1.95, "tensor": [[-1.63, -0.15, 0.36], [-0.14, -1.87, -0.52], [0.32, -0.57, -2.36]]}]}, "structure": {"cell": {"a": 9.823, "b": 9.163, "c": 5.211, "beta": 101.79}, "sites": [["Fe", "4e", 0, 0.0914, 0.25], ["Fe", "4e", 0, 0.7294, 0.25], ["Ge", "8f", 0.1994, 0.4078, 0.2834], ["O", "8f", 0.1159, 0.2596, 0.1186], ["O", "8f", 0.1195, 0.09, 0.6415], ["O", "8f", 0.1413, 0.4346, 0.5851]], "relaxed_in": "r²SCAN+U (U = 2.5 eV on Fe)", "starting_structure": "a measured one from the Crystallography Open Database"}, "ground_state": {"method": "r²SCAN+U", "program": "dft", "energy_above_hull_meV_per_atom": 8, "magnetic_order": "antiferromagnetic"}, "notes_on_the_results": {"notes": ["Where the gap without exact exchange is narrow or closed, as it is here, HSE06's electronic permittivity can be far off."]}, "run_times": {"this_property": ["HSE06 single point (40 atoms, 20 k-points, spin-polarised): 34 min on 16 vCPUs (AMD EPYC).", "HSE06 DFPT permittivity and Born charges with their ground state (40 atoms, 20 k-points, spin-polarised): 2.8 h on 32 vCPUs (AMD EPYC).", "Together these used 98 vCPU-hours."]}}